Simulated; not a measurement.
{"formula": "Bi2Rh2O7", "space_group": "Fd-3m", "property": "magnetic moments under pressure", "method": {"name": "r²SCAN, from cells of slightly less and more volume with the shape and atoms relaxed, at 0 K", "program": "dft", "known_error": "In our tests of r²SCAN on three strongly magnetic metals, the net moment's fall with pressure was within 12% of the measured one in two of them, but three times too small in YFe₂, and in 29 crystals whose d ln m/d ln V was 1 or more, another meta-GGA found no magnetic order in half, and typically differed by a factor of two in the rest."}, "notes": ["The values leave out spin–orbit coupling.", "The remaining notes are on the crystal's structure and ground state.", "Without a U, r²SCAN can turn an insulating oxide or halide with moments into a metal.", "r²SCAN can give a metal moments that are too large, or that the real one lacks, and can choose the wrong order."], "caution": "The crystal's structure or ground state is in some doubt; see the notes after the results.", "structure": {"origin_choice": 2, "cell": {"a": 10.274}, "sites": [["Bi", "16c", 0, 0, 0], ["Rh", "16d", 0.5, 0.5, 0.5], ["O", "8a", 0.125, 0.125, 0.125], ["O", "48f", 0.4187, 0.125, 0.125]], "relaxed_in": "r²SCAN", "starting_structure": "a calculated one from the Materials Project"}, "values": {"log_moment_slope_with_log_volume": null, "hydrostatic_bulk_modulus_GPa": 195}, "ground_state": {"method": "r²SCAN", "program": "dft", "energy_above_hull_meV_per_atom": 0, "magnetic_order": "ferromagnetic", "kind_of_order_is_decided_in_this_method": false}, "notes_on_the_results": {"notes": ["With 2% less and more volume (steps of 0.02 in ln V), and the shape and atoms relaxed, in the same magnetic order, the pressure changes by +4.09 and −3.73 GPa, which is a bulk modulus of 195 GPa.", "The moments are too weak for a slope, at 0.035 μB per atom. From the squeezed cell to the stretched one, the integral of the spin density's size is 0.031, 0.035 and 0.038 μB per atom.", "The remaining notes are on the crystal's structure and ground state.", "The magnetic order is undecided, since the lowest states are too close to rank with confidence."]}, "run_times": {"this_property": ["r²SCAN relaxation in a fixed cell, 3 runs (22 atoms, 7×7×7 k-mesh, spin-polarised): from 13 s (1 step) to 21 s (3 steps) on 16 vCPUs (AMD EPYC), summing to 51 s."]}}